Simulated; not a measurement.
{"formula": "RbCuScSe3", "space_group": "P2_1/m", "property": "band gap", "method": {"name": "HSE06, without phonons or spin–orbit coupling", "program": "dft", "known_error": "In our tests HSE06 closed several narrow gaps, of up to 0.3 eV, and an optical one of 0.75 eV. A zero can also be false where the real crystal has a lower symmetry."}, "notes": ["The calculation keeps the crystal's symmetry, so it could miss a gap that needs orbitals or charges to order, or atoms to pair."], "values": {"band_gap_eV": 0.0}, "structure": {"cell": {"a": 9.147, "b": 3.845, "c": 9.649, "beta": 113.74}, "sites": [["Rb", "2e", 0.2177, 0.25, 0.2451], ["Cu", "2e", 0.0804, 0.25, 0.599], ["Sc", "2e", 0.675, 0.25, 0.1423], ["Se", "2e", 0.1206, 0.25, 0.8602], ["Se", "2e", 0.5252, 0.25, 0.8402], ["Se", "2e", 0.7924, 0.25, 0.4569]], "relaxed_in": "r²SCAN+rVV10", "starting_structure": "a calculated one from the Alexandria database"}, "ground_state": {"method": "r²SCAN+rVV10", "program": "dft", "energy_above_hull_meV_per_atom": 20, "band_gap_eV": 0.0, "magnetic_order": "none"}, "run_times": {"this_property": ["HSE06 single point with band energies (12 atoms, 63 k-points, bands at 11 k-points): 54 s on 16 vCPUs (Intel Xeon).", "HSE06 single point (12 atoms, 63 k-points): 40 s on 16 vCPUs (AMD EPYC).", "Together these used 25 vCPU-minutes."]}}